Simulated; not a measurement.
{"formula": "Th2Ag", "space_group": "I4/mcm", "property": "relaxed structure and formation energy", "method": {"name": "r²SCAN", "program": "our DFT code", "known_error": "On alloys and other crystals with few anions or none in our tests, it missed measured formation enthalpies by 0.05 eV per atom and volumes by 1.5% on average. Its competing phases and elements may have used one too. Put on one zero, their energies agreed within 0.13 meV per atom in nine of ten, but about one magnetic run in fifty ended in another state."}, "notes": ["A learned potential took the relaxation's first steps, and DFT finished it. No distortion of lower symmetry was looked for, except any that an order of spins or orbitals brings, so the crystal may be unstable against one.", "The values with spin–orbit coupling rest on a further run, with no atom moved. All the others leave it out. In our tests on ThN and ThTe, the coupling raised the formation energy by 0.01 eV per atom in our DFT code, but by 0.06 and 0.03 in VASP.", "The hull is built from a list of measured and predicted phases of these elements, in the same method. Most of those were relaxed by a learned potential and then loosely by DFT, which in a few left the potential's cell as it was.", "In our tests the cohesive energies of 22 transition metals missed by 0.4 eV per atom on average, and a compound carries its elements' errors in proportion.", "In our tests the cohesive energies of Th to Cm missed by up to 1 eV per atom.", "The states at the Fermi level are averaged over about 0.1 eV.", "The formation energy is relative to fcc Th and fcc Ag.", "Thorium has no stable isotope, so this crystal is radioactive."], "structure": {"cell": {"a": 7.612, "c": 5.803}, "sites": [["Th", "8h", 0.1546, 0.6546, 0], ["Ag", "4a", 0, 0, 0.25]], "relaxed_in": "r²SCAN", "before_relaxation": {"source": "a measured one from the Crystallography Open Database", "space_group": "I4/mcm", "cell": {"a": 7.591, "c": 5.844}, "sites": [["Th", "8h", 0.1585, 0.6585, 0], ["Ag", "4a", 0, 0, 0.25]]}}, "values": {"formation_energy_eV_per_atom": -0.062, "energy_above_hull_meV_per_atom": 16, "cohesive_energy_eV_per_atom": 4.98, "band_gap_eV": 0.0, "states_at_fermi_level_per_eV_per_atom": 1.24, "unenhanced_sommerfeld_coefficient_mJ_per_K2_per_mol_of_atoms": 2.93, "density_g_per_cm3": 11.3, "volume_Å3_per_atom": 28.02, "magnetic_order": "none", "formation_energy_with_spin_orbit_eV_per_atom": -0.069, "band_gap_with_spin_orbit_eV": 0.0, "states_at_fermi_level_with_spin_orbit_per_eV_per_atom": 1.2, "dimensions_of_bonding": 3, "is_polar": false, "nearest_neighbours_Å": {"Ag–Ag": 2.9, "Th–Ag": 3.23}, "neighbours": {"Th": "4 Ag at 3.23 Å and 7 Th (1 at 3.33, 2 at 3.55 and 4 at 3.74 Å)", "Ag": "2 Ag at 2.90 Å (180° apart) and 8 Th at 3.23 Å"}, "lowest_mixture_of_other_formulas": [{"formula": "ThAg2", "space_group": "P6/mmm", "share_of_atoms": 0.5, "formation_energy_eV_per_atom": -0.156, "structure_is_from": "the Materials Project"}, {"formula": "Th", "share_of_atoms": 0.5}], "energy_above_that_mixture_meV_per_atom": 16}, "measured": ["Measured at an unlisted temperature: a = 7.591 Å and c = 5.844 Å (Havinga et al., Journal of the Less Common Metals, 1972; COD 1509560). The relaxed volume is 0.1% smaller. In the measured cell, the relaxed fractional coordinates put every atom within 0.05 Å of its measured place.", "Measured: band gap 0 eV (a metal, no gap).", "Measured: volume 28.06 Å³/atom (diffraction)."], "notes_on_the_results": {"notes": ["Learned potentials relaxed some other structures of this formula and put them higher, and DFT didn't calculate them. The nearest is in space group I4/mmm, and is estimated to lie about 60 meV per atom higher.", "The relaxed crystal is itself among the listed phases, one from the Materials Project, and the Materials Project or the COD lists a sample in its space group.", "No lower state came from starting with parallel or opposed spins."]}, "run_times": {"relaxation_and_ground_state": ["Our DFT code, r²SCAN single point, 11 runs: from 8 s (6 atoms, 192 k-points, light settings) to 43 s (12 atoms, 96 k-points, spin-polarised, light settings) on 4 vCPUs (AMD EPYC), summing to 3.9 min.", "Our DFT code, r²SCAN relaxation (6 atoms, 256 k-points, 5 steps): 18 s on 4 vCPUs (AMD EPYC).", "Our DFT code, r²SCAN single point with band energies (6 atoms, 256 k-points, bands at 139 k-points): 20 s on 4 vCPUs (AMD EPYC).", "Our DFT code, r²SCAN single point with density of states (6 atoms, 5×5×5 k-mesh, 10×10×10 k-mesh for the density of states): 16 s on 4 vCPUs (AMD EPYC).", "Our DFT code, r²SCAN+SOC single point with density of states (6 atoms, 5×5×5 k-mesh, 10×10×10 k-mesh for the density of states): 24 s on 16 vCPUs (AMD EPYC).", "Together these used 25 vCPU-minutes."]}}